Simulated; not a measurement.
{"formula": "CsK(ClO4)2", "space_group": "R-3m", "property": "lattice thermal conductivity", "of": {"temperature_K": 600}, "method": {"name": "the phonons' Boltzmann equation with three-phonon, four-phonon and isotope scattering, and wave-like tunnelling between branches, on forces from r²SCAN", "program": "The DFT code, phono3py 4.13 and FourPhonon 1.3, with our own scripts for the force constants", "known_error": "In our tests near 300 K, some in PBEsol, crystals that were too anharmonic for this method or had imaginary modes came out at 0.3 to 4 times the measured value."}, "notes": ["The crystal is taken as perfectly ordered, and any mixing of its elements on one kind of site, as in a solid solution, would usually lower the conductivity, and greatly if their masses differ widely.", "An element's sites are numbered in the order in which the structure lists them.", "Wavevectors q are in the reciprocal axes of the conventional cell.", "The remaining notes are on the crystal's structure and ground state.", "The gap in r²SCAN is typically 20 to 30% too narrow, by our tests."], "caution": "Some of these results are doubtful; see the notes after them.", "values": {"conductivity_W_per_m_K": null}, "structure": {"cell": {"a": 5.724, "c": 21.769}, "sites": [["Cs", "3a", 0, 0, 0], ["K", "3b", 0, 0, 0.5], ["Cl", "6c", 0, 0, 0.2342], ["O", "6c", 0, 0, 0.1678], ["O", "18h", 0.1377, 0.8623, 0.2569]], "relaxed_in": "r²SCAN", "starting_structure": "a calculated one from the Materials Project"}, "ground_state": {"method": "r²SCAN", "program": "dft", "energy_above_hull_meV_per_atom": 21, "magnetic_order": "none"}, "notes_on_the_results": {"notes": ["The conductivity isn't settled, since at 600 K the calculated widths of its phonons are on average 64.5% of their frequencies, counting none as over 100%, and we trust this perturbation theory only up to 8%. Without four-phonon scattering, whose calculated rates are unsure once they are so high, the mean width would be 12.6%. The fitted force constants give no imaginary phonon.", "The solution itself came to 2.12 W/(m K), as a mean over directions. That and the figures below may be far off, and count as no values. In our tests, crystals that were too anharmonic mostly came out at 0.4 to 0.9 times their measured conductivities, but CuI at 4 times. The force constants were fitted to the forces in 90 randomly displaced supercells, with Born charges found by perturbation theory with r²SCAN.", "By direction, the solution came to 2.06 W/(m K) in the plane of a and b, and 2.24 along c.", "The heat capacity is 2.10 MJ/(m³ K). In displacements as large as classical thermal motion's, the cubic forces are 20% of the harmonic ones. The strongest bonds set that figure, which says little of a loosely held atom. Over all the modes, most of which carry little heat, the phonons' widths are on average 64.5% of their frequencies, and would be 12.6% without four-phonon scattering. Four-phonon collisions make 79% of the scattering of those that carry the heat.", "Half of the heat is carried by phonons below 24 cm⁻¹, and nine tenths below 148, in a spectrum that reaches 1176 and whose widest gap runs from 633 to 947. Half is carried by free paths of over 0.47 nm, in modes that hold 0.46% of the heat capacity. Half is carried by phonons that are faster than 1.7 km/s, and half by those that live longer than 0.36 ps. These medians follow whichever modes still carry the heat, so more scattering can raise them.", "By frequency, in steps of 100 cm⁻¹ from zero, the shares of the heat are 88, 3, 0, 0, 2, 0 and 5%, with 3% above 700. By branch, counted from the lowest at each wavevector, the first 6 carry 28, 19, 26, 1, 3 and 3%, and the other 30 together 20%.", "These are the 8 modes with the largest shares of the heat on this mesh of 729 wavevectors, each with its number of equivalent wavevectors, its frequency, speed and lifetime, and their joint share: branch 3 at q = (0, 0, 1/3), ×2, 12 cm⁻¹, 2.3 km/s, 6.8 ps, 12.2%; branch 3 at q = (1/9, 0, 0), ×6, 22 cm⁻¹, 2.9 km/s, 0.41 ps, 5.2%; branch 1 at q = (0, 1/9, 1/3), ×6, 13 cm⁻¹, 2.4 km/s, 0.65 ps, 4.3%; branch 1 at q = (1/9, 0, 1/3), ×6, 10 cm⁻¹, 1.4 km/s, 1.3 ps, 3.0%; branch 1 at q = (0, 0, 1/3), ×2, 9 cm⁻¹, 1.8 km/s, 2.6 ps, 2.9%; branch 2 at q = (0, 0, 1/3), ×2, 9 cm⁻¹, 1.8 km/s, 2.6 ps, 2.9%; branch 1 at q = (1/9, 0, 0), ×6, 12 cm⁻¹, 1.7 km/s, 0.60 ps, 2.5%; branch 2 at q = (1/9, 0, 0), ×6, 14 cm⁻¹, 2.1 km/s, 0.36 ps, 2.4%. The modes nearest Γ also stand for the longer waves that the mesh misses, so their shares, and those of the lowest frequencies, depend on the mesh. The four-phonon rates are sampled at random, so the lifetime and share of a mode that is scattered mostly that way can be far off.", "It would be 8% higher without four-phonon scattering, the same with one isotope of each element, and the same by relaxation times. Tunnelling between modes gives 99% of it, or 2.1 W/(m K), which is left out of the shares of the heat above. In grains of 100 nm, whose walls scatter every phonon, it is 2.12 W/(m K), or 100% as much. That includes 2.1 W/(m K) of tunnelling, which was calculated again with the walls' scattering added to the modes' widths. Of the heat in those grains, tunnelling aside, half is carried below 24 cm⁻¹ and nine tenths below 152, and the lowest three branches carry 73%. With tunnelling, the conductivity within such a grain is 2.06 W/(m K) along a, 2.06 along b and 2.24 along c. Tunnelling isn't calculated again for the mean values without four-phonon scattering and with one isotope of each element, but is held at 2.1 W/(m K).", "By the fitted force constants, the lowest optical mode at Γ is 33 cm⁻¹, with 67% of its kinetic energy on O (37% on O1 and 30% on O2) and 30% on K; and the lowest mode of the waves that double the cell, at q = (0, 1/2, 1), is 23 cm⁻¹, with 48% of its kinetic energy on Cs, 26% on O (17% on O2), 13% on Cl and 13% on K. Under 40 cm⁻¹ the fit can be off by tens of cm⁻¹, and can hide a weak instability. A mode can be low because its atoms are heavy, so these shares needn't show which atom is held most loosely.", "At 600 K its phonons are strongly damped. Heat then also shifts their frequencies, which is left out, and can change the value by a third or more. The widths and the four-phonon share may be too high, and the conductivity too low, since the crystal has stiff bonds, with phonons up to 1176 cm⁻¹, and where such bonds swing, as in a molecular ion, this method can overstate four-phonon scattering.", "A separate calculation of its harmonic spectrum, by frozen waves, found no imaginary mode at its own wavevectors."]}, "run_times": {"this_property": ["Drawing of randomly displaced supercells: 1 s on 4 vCPUs (AMD EPYC).", "r²SCAN single point, 86 runs: from 8 s (36 atoms, 2×2×2 k-mesh) to 54 s (60 atoms, 12 k-points) on 4 vCPUs, summing to 30 min.", "r²SCAN single point, 8 runs: from 7 s (60 atoms, 6 k-points) to 20 s (60 atoms, 2×2×2 k-mesh) on 16 vCPUs, summing to 83 s.", "r²SCAN DFPT permittivity and Born charges with their ground state (12 atoms, 4×4×4 k-mesh, further k-points of its own for the field's response): 14 s on 4 vCPUs (Intel Xeon 6975P-C).", "phono3py and FourPhonon, phonon Boltzmann transport with three-phonon scattering and randomly sampled four-phonon processes, after a fit of force constants to given forces (12 atoms, 729 three-phonon q-points): 2.7 min on 16 vCPUs (AMD EPYC).", "Together these used 3.1 vCPU-hours."]}}